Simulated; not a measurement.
{"series": "Sr on Cd's site in different crystals", "what_changes": "the host, in order of its band gap", "about": "These values are gathered from the members' own records, and the series may have further members that aren't given here. A pair of members is compared in the methods that have both. The methods disagree on it if two put it in opposite orders, each by more than any stated margin, and it's otherwise too close to tell if one is within that margin. Signs are counted likewise. A percentage is null where the mean size is within the margin. Agreement between methods doesn't show that they're right.", "quantities": [{"quantity": "formation energy from the elements at 0 K, with the Fermi level in mid-gap, in eV", "methods_and_checks": ["The guest comes from its element at 0 K, and any atom that it replaces returns to its own, so no compound limits their chemical potentials. The Fermi level is in the middle of HSE06's gap, and each method has its own lowest charge there. The elements have r²SCAN's structures and magnetic orders in each method, but for weak moments and moves worth under 0.05 eV, and any change that r²SCAN found in a larger supercell is added in each. Unless it's noted otherwise, the r²SCAN and rev-vdW-DF2 values are VASP's, shifted by our DFT code's difference from it on single points in r²SCAN. The HSE06 value comes from the same code and supercells as its levels, with no dispersion forces. The rev-vdW-DF2 value comes from single points in VASP on r²SCAN's structures and spins, at each charge within 0.5 eV of the lowest in r²SCAN. HSE06's and rev-vdW-DF2's formation energies haven't been checked against measurements."], "members": [{"member": "CdTe (F-43m)", "r²SCAN+rVV10": -1.76, "HSE06": -1.54, "rev-vdW-DF2": -1.53}, {"member": "CdS (F-43m)", "r²SCAN": -2.27, "HSE06": -2.18, "rev-vdW-DF2": -2.22}], "agreement": {"margin": 0.1, "all methods": {"on_each_member's_sign": {"agree": 2, "disagree": 0}, "on_each_pair's_order": {"agree": 1, "disagree": 0}}, "rev-vdW-DF2 against HSE06": {"on_each_member's_sign": {"agree": 2, "disagree": 0}, "on_each_pair's_order": {"agree": 1, "disagree": 0}, "mean_difference": -0.015, "mean_absolute_difference_as_percent_of_the_mean_size": 1.3, "mean_absolute_difference_in_changes_between_members_as_percent_of_their_mean_size": 7.8}}}]}